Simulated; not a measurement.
{"formula": "MoFe4Ir", "space_group": "F-43m", "property": "Mössbauer parameters", "of": {"nucleus": "193Ir"}, "method": {"name": "r²SCAN", "program": "dft", "known_error": "In our tests its isomer shifts missed 7 measured ones by 0.12 mm/s on average, of a range of 2.5, but none was in an alloy."}, "notes": ["The parameters are for atoms at rest. They are calculated with harder PAW data than usual. Velocities are for the γ ray of 73 keV.", "The hyperfine field rests on the calculated magnetic order, leaves out its orbital and dipolar parts, which can be as large, and isn't given as a value. It has hardly been tested at this nucleus, and may be several times off.", "The isomer shift is against Ir metal, from the density at the nucleus by a straight line that is fitted to the measured shifts of 7 sites. So few sites make the known error itself unsure, and five of them are complex ions, which we calculated in salts of our own choice.", "The values leave out spin–orbit coupling.", "The remaining notes are on the crystal's structure and ground state.", "r²SCAN puts the magnetic metals Cr, Fe and Co too low in energy beside many of their compounds, so one that has been made can seem unstable, most of all where that element is among its competing phases.", "r²SCAN can give a metal moments that are too large, or that the real one lacks, and can choose the wrong order."], "structure": {"cell": {"a": 6.703}, "sites": [["Mo", "4a", 0, 0, 0], ["Fe", "16e", 0.6253, 0.6253, 0.6253], ["Ir", "4c", 0.25, 0.25, 0.25]], "relaxed_in": "r²SCAN", "starting_structure": "a calculated one from the Alexandria database"}, "values": {"sites": {"Ir": {"isomer_shift_mm_per_s": 0.25, "quadrupole_splitting_mm_per_s": 0, "contact_hyperfine_field_T": null}}}, "ground_state": {"method": "r²SCAN", "program": "dft", "energy_above_hull_meV_per_atom": 147, "magnetic_order": "ferrimagnetic"}, "notes_on_the_results": {"notes": ["At Ir the calculation gives a contact hyperfine field of −32.0 T, counted as positive along the crystal's net spin moment.", "By Löwdin's projections, Ir's d orbitals hold 8.02 electrons. These counts move charge from anions to cations, so they compare only between sites with like neighbours, and to about 0.03 electron."]}, "run_times": {"this_property": ["r²SCAN single point with electric field gradients, 2 runs (6 atoms, spin-polarised, 800 eV cutoff): 2.4 min (14×14×14 k-mesh) and 4.0 min (17×17×17 k-mesh) on 4 vCPUs (AMD EPYC).", "r²SCAN single point (6 atoms, 11×11×11 k-mesh, spin-polarised): 52 s on 4 vCPUs (AMD EPYC).", "Together these used 29 vCPU-minutes."]}}